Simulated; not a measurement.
{"formula": "MnFeNi4", "space_group": "C2/m", "property": "magnetocrystalline anisotropy and orbital moments", "method": {"name": "r²SCAN with spin–orbit coupling, in the projected form, by second variation, summed by tetrahedra, without the spins' canting", "program": "dft", "known_error": "On 20 ferromagnetic metals in our tests, given their measured structures and orders, it had the measured easy direction for 16 and the anisotropy constant within a factor of two for 10, but another order can reverse its sign. r²SCAN has no unique form for spins that can tilt. On 60 random magnets with small cells, in the DFT code but with smearing, older PAW data and coarser k-meshes, the spin–orbit part in its multicollinear form, which we trust less, differed from the projected form's by a median of 21%, and had the other sign for 6."}, "notes": ["The anisotropy field is 2K/M, the magnetic hardness is √(K/μ₀M²), and the bound on the energy product is for a coercivity as large as that field.", "The anisotropy is for 0 K, and includes the dipolar energy. We haven't tested the orbital moments against measurements.", "An element's sites are numbered as they come in the structure.", "The remaining notes are on the crystal's structure and ground state.", "r²SCAN puts the magnetic metals Cr, Fe and Co too low in energy beside many of their compounds, so one that has been made can seem unstable, most of all where that element is among its competing phases.", "r²SCAN can give a metal moments that are too large, or that the real one lacks, and can choose the wrong order."], "structure": {"cell": {"a": 8.168, "b": 3.35, "c": 5.221, "beta": 108.62}, "sites": [["Mn", "2a", 0, 0, 0], ["Fe", "2c", 0, 0, 0.5], ["Ni", "4i", 0.3328, 0, 0.6592], ["Ni", "4i", 0.3343, 0, 0.1739]], "relaxed_in": "r²SCAN", "starting_structure": "a calculated one from the Alexandria database"}, "values": {"anisotropy_constant_MJ_per_m3": 0.77, "anisotropy_energy_meV_per_magnetic_atom": 0.054, "easy_axis": "[1 0 0.27]", "hard_axis": "b", "direction_is_clear_of_the_k_point_error": true, "anisotropy_field_T": 1.2, "magnetic_hardness_parameter": 0.63, "bound_on_the_energy_product_kJ_per_m3": 488, "spin_magnetisation_T": 1.57, "orbital_moments_μB": {"spins along [1 0 0.27]": {"Mn": 0.016, "Fe": 0.054, "Ni1": 0.053, "Ni2": 0.053}, "spins along [0.10 0 1]": {"Mn": 0.014, "Fe": 0.045, "Ni1": 0.04, "Ni2": 0.032}}}, "ground_state": {"method": "r²SCAN", "program": "dft", "energy_above_hull_meV_per_atom": 95, "magnetic_order": "ferromagnetic"}, "notes_on_the_results": {"notes": ["Spin–orbit coupling is added to the collinear state by second variation. In r²SCAN the spin moments within atomic spheres are Mn 3.51, Fe 3.06, Ni1 0.73, Ni2 0.71 μB. The magnetic atoms are taken to be those of Mn, Fe, Ni1 and Ni2.", "The easiest direction is [1 0 0.27]. Spins along [0.10 0 1] cost 0.054 meV per magnetic atom more, and along b, the hardest, 0.082. The barrier between the first two is K = 0.77 MJ/m³, to within about 0.03 from the k-points and how they are summed.", "In meV per magnetic atom, the energy along [0.10 0 1] less that along [1 0 0.27] is made of +0.067 from spin–orbit coupling in second variation with smearing, +0.002 from removing the smearing and −0.014 from the dipolar fields between the atoms (without a sample's shape). Half the change in each element's spin–orbit energy is Mn −0.006, Fe +0.002, Ni +0.071. That splits what two elements cause together equally between them, and would add up to the first part if second order were exact.", "Orbital moments are means over a site's atoms, projected on orthogonalised (Löwdin) atomic orbitals, in second variation, and positive where parallel to the atom's spin.", "The dipolar part is summed over the spin density of the run without spin–orbit coupling. It leaves out each atom's field on itself, taking an atom to be all the points that lie nearest to it. With touching spheres as the atoms, it would be −0.015 meV per magnetic atom, in place of −0.014.", "In its projected form, r²SCAN sees the spin density only along the direction that is being tested, so a tilt of the spins away from that direction has no exchange field. Symmetry lets the spins cant when they lie along some of these directions. The projected form leaves out the energy of that canting, which can exceed the whole anisotropy, and reverse its sign.", "The finest k-mesh has 4,608 points. The directions' energies are summed on it by tetrahedra, which have no smearing but converge more slowly with the k-mesh. The density, the spin and orbital moments and the elements' shares have a Gaussian smearing of 0.1 eV. The PAW data and the cutoff, of 561 eV, are the defaults of the DFT code."]}, "run_times": {"this_property": ["r²SCAN single point (6 atoms, 576 k-points, spin-polarised): 36 s on 4 vCPUs (Intel Xeon).", "NumPy and SciPy, dipolar sum over the spin density: 4 s on 4 vCPUs (Intel Xeon).", "r²SCAN single point with force-theorem magnetic anisotropy, continued from the converged state (6 atoms, 576 k-points, 4,608-point k-mesh for the non-self-consistent bands, spin-polarised): 5.9 min on 4 vCPUs (Intel Xeon).", "Together these used 26 vCPU-minutes."]}}